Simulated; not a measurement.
{"formula": "CaCo6As4", "space_group": "P-6m2", "property": "altermagnetism and spin splitting", "method": {"name": "r²SCAN", "program": "dft", "known_error": "Its classing of a given order agreed with a second analysis for all 137 antiferromagnets in our tests, so it is as sure as the calculated order and structure."}, "notes": ["The remaining notes are on the crystal's structure and ground state.", "r²SCAN puts the magnetic metals Cr, Fe and Co too low in energy beside many of their compounds, so one that has been made can seem unstable, most of all where that element is among its competing phases.", "A non-collinear magnetic order, of which none was calculated, may be lower.", "r²SCAN can give a metal moments that are too large, or that the real one lacks, and can choose the wrong order."], "caution": "The crystal's structure or ground state is in some doubt; see the notes after the results.", "values": {"is_altermagnet": false, "largest_spin_moment_within_a_sphere_μB": 1.08}, "structure": {"cell": {"a": 6.801, "c": 3.649}, "sites": [["Ca", "1a", 0, 0, 0], ["Co", "3j", 0.537, 0.463, 0], ["Co", "3k", 0.2058, 0.7942, 0.5], ["As", "1c", "1/3", "2/3", 0], ["As", "3k", 0.8143, 0.1857, 0.5]], "relaxed_in": "r²SCAN", "starting_structure": "a calculated one from the Open Quantum Materials Database"}, "ground_state": {"method": "r²SCAN", "program": "dft", "energy_above_hull_meV_per_atom": 57, "magnetic_order": "antiferromagnetic"}, "notes_on_the_results": {"notes": ["In the calculated order, spins are parallel out to 2.60 Å, and opposed in 2/3 of the Co1–Co1 pairs at 2.64 Å and in none of the Co1–Co2 pairs at 2.78 Å. An element's sites are numbered as they come in the structure. The real crystal's pattern can be another.", "It isn't an altermagnet, since a translation takes one spin's atoms to the other's, which makes the two spins' bands the same at every k-point. None of the orders that were searched is one.", "The remaining notes are on the crystal's structure and ground state.", "In its magnetic order, a distortion shifts atoms by up to 0.01 Å, which is averaged out in the structure that is given."]}}